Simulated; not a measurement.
{"formula": "SrZnPF", "space_group": "P4/nmm", "property": "point defect", "of": {"defect": "La on Sr's site"}, "method": {"name": "r²SCAN supercell at one k-point, searched from several starting structures in PBEsol, corrected for its size, and set against HSE06's band edges", "program": "VASP 6.6.1, with our DFT code for the band edges and the permittivity, and pydefect 0.10.1 for the correction"}, "notes": ["Charges from +1 to −1 were calculated, in a supercell of 64 atoms whose images lie 11.4 Å apart. There, at one mean-value k-point, away from Γ, VASP relaxed seven defect structures with PBEsol, and then, with r²SCAN, the best at each charge that the defect held. A relaxation stops, often at its first step in the second functional, once it is predicted to gain under 4 meV more in the first or 8 meV in the second, and that gain is counted. One that runs out of steps may have up to 50 meV left. The size correction (after Kumagai and Oba) uses a static permittivity of 12.1 to 16.5 by axis.", "Only the nearest neighbours are listed, so longer bonds may be left out.", "The remaining notes are on the crystal's structure and ground state.", "The gap in r²SCAN is typically 20 to 30% too narrow, by our tests."], "caution": "Some of these results are doubtful; see the notes after them.", "structure": {"origin_choice": 2, "cell": {"a": 4.013, "c": 9.014}, "sites": [["Sr", "2c", 0.25, 0.25, 0.3412], ["Zn", "2a", 0.75, 0.25, 0], ["P", "2c", 0.25, 0.25, 0.8392], ["F", "2b", 0.75, 0.25, 0.5]], "relaxed_in": "r²SCAN", "starting_structure": "a measured one from the Crystallography Open Database"}, "values": {"host_band_gap_eV": 1.71, "stable_charges": [1, 0], "further_charges_may_be_stable": true, "transition_levels": [{"charges": "+1/0", "above_valence_band_eV": 1.7, "below_conduction_band_eV": 0.02, "kind": "shallow donor"}], "formation_energy_with_fermi_level_at_valence_band_top_eV": {"+1": -0.99, "0": 0.7}, "formation_energy_with_fermi_level_in_mid_gap_eV": -0.14, "growth_for_these_energies": {"favours_the_defect": "most", "chemical_potentials_from_elements_at_0_K_eV": {"La": -2.88, "Sr": -2.62}, "in_equilibrium_with": ["solid LaF₃ from the Materials Project", "solid LaP from the Materials Project", "solid LaZn₁₃ from the Materials Project", "solid LaZn₃P₃ (structure by analogy)"]}}, "ground_state": {"method": "r²SCAN", "program": "our DFT code", "energy_above_hull_meV_per_atom": 0, "magnetic_order": "none"}, "notes_on_the_results": {"notes": ["Aligned by the mean electrostatic potential, HSE06's valence-band top lies 0.29 eV below r²SCAN's, and its conduction-band bottom 0.23 eV above r²SCAN's, whose gap is 1.19 eV with the supercell's settings. Unless it is said below, a deep level stays put while those edges move, so its depth changes by that edge's shift.", "The level (+1/0) is shallow: no deeper state of its electron was found by a search that began in PBEsol, and a hydrogen-like model with a calculated band mass of 0.27 free-electron masses binds it by roughly 0.016 eV.", "At a charge of +1, it has 4 F at 2.44 Å and 4 P at 3.19 Å, where Sr had 4 F at 2.46 Å and 4 P at 3.27 Å.", "Where La has a partly filled d or f shell, its levels are less sure, since r²SCAN misplaces such a shell. At a charge of −1 the extra electrons spread widely from each of the search's usual starting structures that settled in PBEsol, whose conduction band lies too low. So two distorted starting structures were relaxed again at a k-point where that band lies 0.79 eV higher. None gave a settled structure with those electrons localised in the gap. A DX centre isn't ruled out.", "F₂ is taken as no richer than at 1000 K and 1 bar, and all else is at 0 K. With the Fermi level less than 0.99 eV above the valence-band top its energy is below zero, so it would form until it had pushed the Fermi level back."], "on_the_method": {"known_error": "Twenty donors' levels were 0.15 eV from measured ones on average, but the seven deeper than 0.1 eV were 0.4 off and the worst 1.4; formation energies were 0.5 eV off for Schottky and Frenkel pairs, nearly all in halides, and a like calculation of neutral oxygen vacancies was 0.8 eV off."}}, "run_times": {"this_property": ["Our DFT code, r²SCAN single point (8 atoms, 64 k-points): 5 s on 4 vCPUs (AMD EPYC).", "Our DFT code, HSE06 single point (8 atoms, 147 k-points): 21 s on 16 vCPUs (AMD EPYC).", "Our DFT code, r²SCAN single point with band energies (8 atoms, 128 k-points, bands at 4 k-points): 7 s on 4 vCPUs (AMD EPYC).", "Our DFT code, r²SCAN DFPT Γ-point phonons, permittivity and Born charges with their ground state (8 atoms, 144 k-points, 1,152-point k-mesh for the density and further k-points of its own for the field's response): 47 s on 16 vCPUs (AMD EPYC).", "pydefect, finite-size charge corrections, 6 runs: 2 to 3 s each on 4 vCPUs (Intel Xeon), summing to 13 s.", "Its runs, timed or not, include those on the perfect crystal, and any on an element, but not those behind its hull of competing phases."]}}